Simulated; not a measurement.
{"formula": "Zr3NbIn2", "space_group": "Cmmm", "property": "plasma frequency and Fermi velocity", "method": {"name": "r²SCAN", "program": "The DFT code and BoltzTraP2 26.3.1", "known_error": "In our tests on 28 metals, its plasma frequencies missed the measured ones by 13% in the median and were mostly too high, most of all in the magnets Fe and FeSn, at 1.7 and 2.6 times the measured."}, "notes": ["BoltzTraP2 interpolated the bands from 136 irreducible k-points. The sums over the Fermi surface are at 300 K, without spin–orbit coupling. The plasma frequency is Drude's, unscreened. All electrons are taken to have one mean free path λ, which isn't calculated. Correlations that make electrons heavier are left out."], "values": {"plasma_frequency_eV": 2.05, "rms_fermi_velocity_1e5_m_per_s": 2.42, "resistivity_times_mean_free_path_1e-16_ohm_m2": 31.3, "lowest_plasma_frequency_eV": 1.89, "highest_plasma_frequency_eV": 2.22, "resistivity_times_mean_free_path_along_best_axis_1e-16_ohm_m2": 25.1, "resistivity_times_mean_free_path_along_worst_axis_1e-16_ohm_m2": 40.8}, "structure": {"cell": {"a": 5.056, "b": 15.042, "c": 6.797}, "sites": [["Zr", "4k", 0, 0, 0.2428], ["Zr", "8n", 0, 0.3277, 0.2364], ["Nb", "4i", 0, 0.1633, 0], ["In", "2b", 0.5, 0, 0], ["In", "2c", 0.5, 0, 0.5], ["In", "4j", 0, 0.1636, 0.5]], "relaxed_in": "r²SCAN", "starting_structure": "a calculated one from the Alexandria database"}, "ground_state": {"method": "r²SCAN", "program": "dft", "energy_above_hull_meV_per_atom": 28, "magnetic_order": "none"}, "notes_on_the_results": {"notes": ["The plasma frequency is 2.22 eV along b, 2.02 along a and 1.89 along c, with a root mean square of 2.05. On their own k-mesh, these sums have 0.59 states per eV and atom at the Fermi level.", "The resistivity times λ is 25.1 × 10⁻¹⁶ Ω m² along b, 31.8 along a and 40.8 along c, with a harmonic mean of 31.3."]}, "run_times": {"this_property": ["r²SCAN single point with band energies, 3 runs (12 atoms, 200 k-points): from 10 s (bands at 60 k-points) to 27 s (bands at 320 k-points) on 16 vCPUs (AMD EPYC), summing to 53 s.", "BoltzTraP2, band interpolation and Boltzmann transport, 2 runs (12 atoms, 8 bands): 3 s (60 irreducible k-points) and 3 s (136 irreducible k-points) on 4 vCPUs (AMD EPYC).", "Together these used 15 vCPU-minutes."]}}